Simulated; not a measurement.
{"formula": "BaMnH2Cl8", "space_group": "C2/m", "property": "effective masses", "method": {"name": "r²SCAN+U+rVV10 without spin–orbit coupling or phonons, as the bare bands' conductivity masses, averaged over each edge's carriers at 300 K", "program": "The DFT code and BoltzTraP2 26.3.1"}, "notes": ["A carrier's mass is the harmonic mean over directions.", "The distance to the next band is the least at one k-point, among the states within 0.1 eV of the edge.", "The moments are held in their order, which a real crystal may have lost at 300 K. Another order, even of nearly the same energy, can halve or double a heavy mass.", "Values are capped at 50 mₑ. A heavier mass is only rough, and the interpolation's noise can make it far too light.", "These masses can depend strongly on the U, and with the same U two codes differed by a quarter in one of our tests. Real carriers in such a crystal may hop as small polarons, which are left out.", "The remaining notes are on the crystal's structure and ground state.", "In our tests on five chlorides and bromides, the gap in r²SCAN with a U was up to 1.5 eV too narrow.", "r²SCAN+U+rVV10 can choose the wrong magnetic order, or give one to a crystal that really has none."], "caution": "Some of these results are doubtful; see the notes after them.", "values": {"electron_mass_mₑ": "over 50", "electron_masses_by_direction_mₑ": {"at 2° from c": "over 50", "along b": "over 50", "at 2° from the normal to the bc plane": "over 50"}, "electron_density_of_states_mass_mₑ": 20, "effective_density_of_conduction_states_at_300_K_per_cm3": 2.3e+21, "distance_to_the_next_conduction_band_of_its_spin_eV": 0.11, "hole_mass_mₑ": 2.5, "hole_masses_by_direction_mₑ": {"along b": 0.95, "along a": 7.3, "normal to the ab plane": "over 50"}, "hole_density_of_states_mass_mₑ": 6.4, "effective_density_of_valence_states_at_300_K_per_cm3": 4.1e+20, "distance_to_the_next_valence_band_of_its_spin_eV": 0.16}, "structure": {"cell": {"a": 10.228, "b": 6.752, "c": 8.305, "beta": 102.78}, "sites": [["Ba", "2a", 0, 0, 0], ["Mn", "2c", 0, 0, 0.5], ["H", "4i", 0.2764, 0, 0.7652], ["Cl", "4i", 0.2272, 0, 0.5364], ["Cl", "4i", 0.3147, 0, 0.936], ["Cl", "8j", -0.0172, 0.2432, 0.3042]], "relaxed_in": "r²SCAN+U+rVV10 (U = 1.7 eV on Mn)", "starting_structure": "a calculated one from the Alexandria database"}, "ground_state": {"method": "r²SCAN+U+rVV10", "program": "dft", "energy_above_hull_meV_per_atom": 58, "magnetic_order": "antiferromagnetic"}, "notes_on_the_results": {"notes": ["Electrons: 93 mₑ at 2° from c, 130 along b and 1000 at 2° from the normal to the bc plane, with a harmonic mean of 160. Their density-of-states mass, with all bands and valleys, is 20.4 mₑ. At the edge's own wavevector, the next band of its spin lies 0.15 eV higher. Among the states within 0.1 eV of the edge, that vertical distance falls to about 0.11 eV.", "Holes: 0.95 mₑ along b, 7.30 along a and 490 normal to the ab plane, with a harmonic mean of 2.52. Their density-of-states mass, with all bands and valleys, is 6.41 mₑ. At the edge's own wavevector, the next band of its spin lies 0.33 eV lower. Among the states within 0.1 eV of the edge, that vertical distance falls to about 0.16 eV.", "The gap of these bands, 1.16 eV, is well under HSE06's, 2.07, but HSE06 can overstate the gaps of such compounds, so either may be the nearer.", "The magnetic cell is twice as large as the crystal's primitive cell. That folds the bands, so the next band can be the same one, brought from another wavevector."], "on_the_method": {"known_error": "We have no test on magnets or on bands as narrow as its electrons', whose masses depend strongly on the functional and the U, and whose real carriers often hop as small polarons."}}, "run_times": {"this_property": ["r²SCAN+U+rVV10 single point with band energies, 6 runs (24 atoms, 72 k-points, spin-polarised): from 24 s (bands at 1 k-point) to 2.8 min (bands at 320 k-points) on 16 vCPUs (Intel Xeon), summing to 10 min.", "BoltzTraP2, band interpolation and Boltzmann transport (24 atoms, 14 bands, 593 irreducible k-points): 10 s on 4 vCPUs (AMD EPYC).", "Together these used 2.8 vCPU-hours."]}}